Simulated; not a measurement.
{"series": "Li on Ge's site in Ge, at each charge, as a scatterer of heat", "what_changes": "the charge", "about": "These values are gathered from the members' own records, and the series may have further members that aren't given here. A pair of members is compared in the methods that have both. The methods disagree on it if two put it in opposite orders, each by more than any stated margin, and it's otherwise too close to tell if one is within that margin. Signs are counted likewise. A percentage is null where the mean size is within the margin. Agreement between methods doesn't show that they're right.", "quantities": [{"quantity": "the thermal resistivity that 1e20 defects per cm³ add at 300 K, in m K/kW", "methods_and_checks": ["Each value is from VASP's force constants in that method, our T-matrix for one defect, and phono3py's Boltzmann equation, with our own sum over the three lowest branches. HSE06 and PBEsol take part of their force constants from r²SCAN, so the three aren't independent. Scattering by free carriers is left out, and for dopants that give them the measured added resistivity is typically four times r²SCAN's. For other impurities r²SCAN's is typically off by a factor of 1.6, either way. Both missed our pass mark of 1.5. Defects nearly always lower the conductivity, so the tally of signs says little here."], "members": [{"member": "a charge of −1", "note": "It's rough in every method, for a reason that its own record gives.", "r²SCAN": 27.7, "HSE06": 29.1, "PBEsol": 36.3}, {"member": "a charge of −3", "r²SCAN": 23.0, "HSE06": 22.0, "PBEsol": 32.7}], "agreement": {"all methods": {"on_each_member's_sign": {"agree": 2, "disagree": 0}, "on_each_pair's_order": {"agree": 1, "disagree": 0}}, "HSE06 against r²SCAN": {"on_each_member's_sign": {"agree": 2, "disagree": 0}, "on_each_pair's_order": {"agree": 1, "disagree": 0}, "mean_difference": 0.2, "mean_absolute_difference_as_percent_of_the_mean_size": 4.7, "mean_absolute_difference_in_changes_between_members_as_percent_of_their_mean_size": 51.1}, "PBEsol against r²SCAN": {"on_each_member's_sign": {"agree": 2, "disagree": 0}, "on_each_pair's_order": {"agree": 1, "disagree": 0}, "mean_difference": 9.15, "mean_absolute_difference_as_percent_of_the_mean_size": 36.1, "mean_absolute_difference_in_changes_between_members_as_percent_of_their_mean_size": 23.4}}}, {"quantity": "the fall in the conductivity, as a mean over directions, at 300 K with 1e20 defects per cm³, in per cent", "methods_and_checks": ["Each value is from VASP's force constants in that method, our T-matrix for one defect, and phono3py's Boltzmann equation, with our own sum over the three lowest branches. HSE06 and PBEsol take part of their force constants from r²SCAN, so the three aren't independent. Scattering by free carriers is left out, and for dopants that give them the measured added resistivity is typically four times r²SCAN's. For other impurities r²SCAN's is typically off by a factor of 1.6, either way. Both missed our pass mark of 1.5. Defects nearly always lower the conductivity, so the tally of signs says little here."], "members": [{"member": "a charge of −1", "note": "It's rough in every method, for a reason that its own record gives.", "r²SCAN": 61.6, "HSE06": 65.0, "PBEsol": 63.7}, {"member": "a charge of −3", "r²SCAN": 57.1, "HSE06": 58.3, "PBEsol": 61.3}], "agreement": {"margin": 1.0, "all methods": {"on_each_member's_sign": {"agree": 2, "disagree": 0}, "on_each_pair's_order": {"agree": 1, "disagree": 0}}, "HSE06 against r²SCAN": {"on_each_member's_sign": {"agree": 2, "disagree": 0}, "on_each_pair's_order": {"agree": 1, "disagree": 0}, "mean_difference": 2.3, "mean_absolute_difference_as_percent_of_the_mean_size": 3.9, "mean_absolute_difference_in_changes_between_members_as_percent_of_their_mean_size": 48.9}, "PBEsol against r²SCAN": {"on_each_member's_sign": {"agree": 2, "disagree": 0}, "on_each_pair's_order": {"agree": 1, "disagree": 0}, "mean_difference": 3.15, "mean_absolute_difference_as_percent_of_the_mean_size": 5.3, "mean_absolute_difference_in_changes_between_members_as_percent_of_their_mean_size": 46.7}}}, {"quantity": "the guest's mean stiffness against being moved alone, as a change in per cent from that of the atom that it replaces", "methods_and_checks": ["Each value is from VASP's force constants in that method, our T-matrix for one defect, and phono3py's Boltzmann equation, with our own sum over the three lowest branches. HSE06 and PBEsol take part of their force constants from r²SCAN, so the three aren't independent. Scattering by free carriers is left out, and for dopants that give them the measured added resistivity is typically four times r²SCAN's. For other impurities r²SCAN's is typically off by a factor of 1.6, either way. Both missed our pass mark of 1.5."], "members": [{"member": "a charge of −1", "note": "It's rough in every method, for a reason that its own record gives.", "r²SCAN": -61.0, "HSE06": -63.0, "PBEsol": -56.0}, {"member": "a charge of −3", "r²SCAN": -48.0, "HSE06": -48.0, "PBEsol": -46.0}], "agreement": {"margin": 2.0, "all methods": {"on_each_member's_sign": {"agree": 2, "disagree": 0}, "on_each_pair's_order": {"agree": 1, "disagree": 0}}, "HSE06 against r²SCAN": {"on_each_member's_sign": {"agree": 2, "disagree": 0}, "on_each_pair's_order": {"agree": 1, "disagree": 0}, "mean_difference": -1.0, "mean_absolute_difference_as_percent_of_the_mean_size": 1.8, "mean_absolute_difference_in_changes_between_members_as_percent_of_their_mean_size": 15.4}, "PBEsol against r²SCAN": {"on_each_member's_sign": {"agree": 2, "disagree": 0}, "on_each_pair's_order": {"agree": 1, "disagree": 0}, "mean_difference": 3.5, "mean_absolute_difference_as_percent_of_the_mean_size": 6.4, "mean_absolute_difference_in_changes_between_members_as_percent_of_their_mean_size": 23.1}}}]}